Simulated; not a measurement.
{"formula": "Y3As2P", "space_group": "P-3m1", "property": "electric field gradients and quadrupole couplings", "method": {"name": "r²SCAN", "program": "dft", "known_error": "In our tests on 74 crystals, 83 quadrupole couplings of various elements lay typically 10% from the measured ones, and within 25% four times in five, though small ones can be far off."}, "notes": ["The gradients are for atoms at rest. Vzz is the tensor's principal value of largest size. A coupling is the size of eQVzz/h, for the isotope's tabulated quadrupole moment Q (Stone, IAEA, INDC(NDS)-0833, 2021). A site's number counts its element's sites in the structure's order."], "caution": "Some of these results are doubtful; see the notes after them.", "values": {"sites": {"Y1": {"Vzz_1e21_V_per_m2": -0.09, "asymmetry": 0.0}, "Y2": {"Vzz_1e21_V_per_m2": 0.06, "asymmetry": 0.0}, "As": {"Vzz_1e21_V_per_m2": 0.23, "asymmetry": 0.0, "Vzz_axis": "along c", "isotope": "75As", "quadrupole_coupling_size_MHz": 1.77, "highest_NQR_line_MHz": 0.883}, "P": {"Vzz_1e21_V_per_m2": -0.25, "asymmetry": 0.0}}}, "structure": {"cell": {"a": 4.084, "c": 10.012}, "sites": [["Y", "1a", 0, 0, 0], ["Y", "2d", "1/3", "2/3", 0.3384], ["As", "2d", "1/3", "2/3", 0.8311], ["P", "1b", 0, 0, 0.5]], "relaxed_in": "r²SCAN", "starting_structure": "a calculated one from the Open Quantum Materials Database"}, "ground_state": {"method": "r²SCAN", "program": "dft", "energy_above_hull_meV_per_atom": 3, "magnetic_order": "none"}, "notes_on_the_results": {"notes": ["At As, a coarser mesh of k-points changes the gradient by 20%.", "By Löwdin's projections, As's p orbital along the axis of Vzz holds 1.36 electrons, and the two across it 1.36 each on average. These counts move charge from anions to cations, so they compare only between sites with like neighbours, and to about 0.03 electron. In our tests an imbalance of under 0.2 electron followed the gradient poorly.", "At Y1, Y2 and P, a coarser mesh of k-points may change the gradient by up to a quarter, or by 0.04 × 10²¹ V/m² where it is small."]}, "run_times": {"this_property": ["r²SCAN single point with electric field gradients (6 atoms, 3,087 k-points): 11 s on 16 vCPUs (AMD EPYC).", "r²SCAN single point with electric field gradients (6 atoms, 1,701 k-points): 18 s on 4 vCPUs (AMD EPYC).", "r²SCAN single point (6 atoms, 576 k-points): 12 s on 4 vCPUs (AMD EPYC).", "Together these used 4.9 vCPU-minutes."]}}